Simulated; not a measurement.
{"material": "amorphous SiO₂/largely crystalline HfO₂ with an oxide layer of 50% Al and 50% Tm", "family": "dipole layers between amorphous silica and largely crystalline hafnia", "design": {"dopant": "Tm", "codopant": "Al", "share": 50}, "added_cations_1e14_per_cm2": {"Al": 3.63, "Tm": 3.63}, "method": "Learned potentials made this structure. NEP89 quenched the two films, and PET-MAD relaxed them, and then, with every mass set to 25 u, melted the middle of the stack at 5000 K, held it at 3200 K for 4.5 ps, cooled it to 1400 K in 9 ps and then to 100 K, and relaxed it. r²SCAN in our DFT code at 500 eV (PAW, Γ point, dipole correction) then relaxed it for up to 12 steps, towards 0.12 eV/Å. Atoms tagged 0 stayed where the potentials put them, and those tagged 2 moved as one body. The undoped stacks' and crystalline oxides' values were calculated beforehand in our DFT code, with the same PAW files. A threshold shift is the vacuum step of a blank, which is the same stack with a layer of HfO₂, less this stack's. The learned potential is poor for open 4f shells, so it melted Lu in place of Tm, and only the DFT relaxation tells the two apart. There Tm is trivalent, with its 4f electrons held in the core, so their levels are left out of the gap.", "check_against_measurements": "This method missed its check: for six elements, differences between mean shifts were 0.32 V off, where 0.25 was allowed and predicting no change gives 0.44. That supports a large change's direction, and not its size. The other quantities are unchecked. Measured with Al alone, in other stacks: +40 mV for each 10¹⁴/cm² (Suarez-Segovia et al., IEEE Electron Device Letters), and +0.12 V for 0.56 nm of its oxide (Zheng et al., IEEE Transactions on Electron Devices, 2022). No measured shift was compared for Tm.", "limits": "There is no silicon channel, gate metal or fixed charge, and the layer was put at the interface by hand. The potentials have no explicit long-range electrostatics. PET-MAD's energies favour large dipoles more than r²SCAN's do, so it probably exaggerates differences between layers. The slab's free faces can set its gap. The melt's height is fixed by an assumed volume for each oxide, which the added thickness mostly repeats.", "note": "This is one small glass. Its step scatters from glass to glass by 0.6 to 1.2 V, depending on the layer, so only the mean of many is a prediction. A state's shares are as our DFT code divides it among the atoms, and another division would give other shares.", "caution": "Some of these results are doubtful; see the notes after them.", "zero_of_the_shifts": "The blank only adds HfO₂ to HfO₂, which should shift nothing, yet its vacuum step lies 0.26 ± 0.05 V from that of the stack with no layer, for an unknown cause. So the zero of these shifts is unsure by about that much, and those from the blank were mostly more negative than the measured ones. This layer's mean shift is negative from the blank and positive from the stack with no layer, so the calculation doesn't show which way it moves a threshold.", "threshold_shift_of_all_cells_V": {"mean": -0.088, "standard_error": 0.086, "cells": 127, "mean_from_the_stack_with_no_layer": 0.173}, "r2SCAN": {"vacuum_step_hafnia_less_silica_eV": -3.283, "slab_gap_eV": 2.798, "highest_filled_state_shares": {"Si": 0.04, "O": 0.96, "Hf": 0.0, "Tm": 0.0, "Al": 0.0}, "lowest_empty_state_shares": {"Si": 0.0, "O": 0.39, "Hf": 0.61, "Tm": 0.0, "Al": 0.0}, "threshold_shift_V": 1.757, "largest_force_left_eV_per_angstrom": 0.271, "dopants": {"Al": {"effective_coordination_number": 3.88, "oxygen_bond_angstrom": 1.769, "share_of_its_oxygens_on_Si": 0.4, "share_of_its_oxygens_on_Hf": 0.6}, "Tm": {"effective_coordination_number": 4.66, "oxygen_bond_angstrom": 2.199, "share_of_its_oxygens_on_Si": 0.58, "share_of_its_oxygens_on_Hf": 0.47}}, "Si_O_Si_bridges": 41, "oxygens_on_one_Si": 15, "O_O_bonds": 0}, "structure_from_the_learned_potentials": {"cell_angstrom": [10.5, 10.5, 29.0], "elements": "Si Si O O Si O Si O Si Si O O O O O O Si O O Si O O Si O O O O O Si O O O O Si O O Si Si O O Si O Si Si O O Si Si O O O O O O Si O O O O O O O Si O O Si O Si Si O O Si O O O Hf Hf O Hf Hf O Hf Hf O O O O O O Hf O O O O O O O O O Hf Hf O O O Hf Hf O O O Hf O O O O Hf O Hf O O Hf Hf O Hf Hf Hf Hf O O O O O Hf O Hf O O O O O Hf O O O Hf O O Tm O Al Al O O O O Tm Al O O O Tm Tm O Al O", "tags": "10101111000111100010000110110000000110011110001110101001110001100001000111221222111212212211122122212112111212222121112212112121112222112121112211111111111111111111", "positions_angstrom": [[0.551, 2.861, 12.205], [3.743, 7.962, 6.245], [0.799, 8.846, 15.618], [6.683, 7.696, 8.14], [4.387, 9.073, 13.959], [1.241, 7.832, 9.527], [8.01, 2.518, 12.575], [2.741, 5.655, 9.325], [7.82, 4.75, 7.298], [2.595, 2.684, 7.574], [5.491, 1.182, 6.411], [0.268, 7.762, 17.803], [4.06, 5.182, 12.738], [5.729, 8.198, 14.232], [6.486, 9.936, 10.398], [7.615, 5.301, 8.816], [2.109, 6.927, 8.554], [10.08, 1.79, 8.41], [6.153, 6.69, 10.573], [6.416, 6.373, 9.024], [4.412, 10.348, 8.373], [3.906, 3.559, 7.893], [4.159, 0.345, 6.837], [9.481, 3.287, 12.351], [9.105, 10.026, 9.892], [9.396, 4.462, 7.134], [6.728, 3.459, 12.687], [4.352, 0.882, 10.69], [6.806, 7.455, 6.528], [1.114, 6.364, 7.422], [6.284, 1.548, 8.907], [2.072, 2.208, 9.01], [2.573, 7.153, 5.392], [4.028, 4.717, 9.014], [5.128, 5.672, 8.361], [0.675, 1.687, 11.064], [10.33, 8.81, 9.539], [6.64, 1.864, 7.342], [7.368, 5.939, 6.272], [3.912, 2.757, 12.799], [1.421, 8.791, 14.112], [8.115, 5.87, 16.423], [8.739, 1.754, 15.452], [9.496, 8.738, 6.6], [3.752, 9.564, 5.944], [1.523, 3.654, 6.901], [7.983, 10.309, 10.976], [0.763, 1.287, 9.44], [4.172, 3.994, 10.463], [0.493, 5.216, 5.205], [8.451, 9.465, 12.35], [6.892, 3.44, 7.065], [4.782, 9.565, 16.527], [9.544, 8.254, 8.161], [1.056, 6.641, 5.83], [8.542, 7.136, 13.357], [9.74, 7.823, 10.842], [0.931, 10.187, 9.409], [3.296, 7.754, 7.809], [2.926, 1.389, 6.683], [8.011, 1.134, 6.944], [9.912, 0.571, 15.413], [3.352, 3.977, 11.862], [10.473, 7.84, 5.647], [5.292, 7.533, 5.912], [9.605, 1.288, 6.916], [10.063, 10.273, 6.535], [5.382, 0.383, 9.597], [0.107, 3.94, 6.197], [7.954, 8.522, 6.058], [10.096, 2.412, 5.808], [9.412, 8.123, 12.36], [3.215, 2.295, 19.857], [8.628, 9.37, 18.623], [1.92, 4.023, 21.978], [8.639, 0.522, 23.36], [7.096, 2.349, 18.354], [4.638, 7.528, 21.785], [3.392, 0.524, 23.37], [6.053, 2.274, 22.26], [8.27, 6.563, 19.438], [9.734, 9.346, 16.854], [1.875, 1.721, 18.263], [9.89, 4.027, 21.774], [8.194, 1.45, 19.567], [9.889, 0.525, 21.778], [4.688, 2.278, 23.736], [2.976, 7.866, 18.512], [4.638, 0.528, 21.782], [0.806, 5.774, 22.26], [5.643, 0.855, 18.007], [2.258, 0.872, 16.068], [7.702, 1.321, 16.648], [9.887, 7.526, 21.775], [1.919, 7.526, 21.98], [4.425, 0.198, 14.126], [9.937, 2.277, 23.734], [7.497, 9.275, 23.784], [7.496, 5.77, 23.789], [6.446, 9.342, 17.619], [6.053, 9.274, 22.262], [3.246, 5.581, 19.576], [8.207, 4.002, 18.146], [2.246, 2.275, 23.795], [9.91, 7.579, 19.679], [9.851, 0.442, 19.694], [0.42, 4.874, 17.384], [2.247, 9.275, 23.794], [0.424, 9.281, 20.224], [3.391, 7.525, 23.372], [7.168, 0.524, 21.968], [4.638, 4.032, 21.784], [1.918, 0.525, 21.982], [4.915, 3.388, 15.276], [0.806, 2.274, 22.264], [5.786, 2.371, 20.08], [7.042, 5.71, 18.301], [5.769, 5.693, 20.066], [9.938, 9.271, 23.734], [8.642, 7.521, 23.361], [7.328, 7.004, 14.845], [7.495, 2.272, 23.783], [4.516, 0.688, 19.721], [4.507, 7.34, 19.628], [0.805, 9.274, 22.263], [1.74, 6.098, 18.154], [7.169, 4.025, 21.97], [5.517, 4.137, 17.964], [0.306, 0.302, 17.857], [5.443, 9.281, 19.812], [7.165, 7.522, 21.976], [3.391, 4.024, 23.371], [9.937, 5.772, 23.731], [8.641, 4.022, 23.359], [5.873, 7.416, 17.994], [3.296, 2.877, 17.362], [4.688, 5.775, 23.746], [0.646, 1.977, 19.859], [2.245, 5.775, 23.791], [4.344, 3.961, 19.74], [0.711, 6.128, 19.99], [7.818, 8.75, 16.194], [4.69, 9.277, 23.74], [6.051, 5.772, 22.267], [3.202, 5.631, 16.82], [8.041, 1.736, 14.026], [5.213, 6.929, 12.315], [2.981, 8.407, 14.675], [5.357, 4.038, 13.62], [9.337, 4.518, 16.838], [1.081, 2.288, 13.629], [6.149, 5.648, 14.105], [7.914, 1.372, 11.45], [0.401, 8.045, 13.149], [2.676, 9.169, 16.898], [1.039, 0.988, 14.751], [4.062, 8.806, 12.402], [2.986, 0.113, 18.56], [9.423, 3.16, 15.781], [3.272, 0.757, 12.31], [4.415, 1.306, 15.968], [1.713, 3.97, 11.798], [4.172, 4.234, 16.638], [1.598, 10.294, 13.55]]}, "structure_after_r2SCAN": {"cell_angstrom": [10.5, 10.5, 29.0], "elements": "Si Si O O Si O Si O Si Si O O O O O O Si O O Si O O Si O O O O O Si O O O O Si O O Si Si O O Si O Si Si O O Si Si O O O O O O Si O O O O O O O Si O O Si O Si Si O O Si O O O Hf Hf O Hf Hf O Hf Hf O O O O O O Hf O O O O O O O O O Hf Hf O O O Hf Hf O O O Hf O O O O Hf O Hf O O Hf Hf O Hf Hf Hf Hf O O O O O Hf O Hf O O O O O Hf O O O Hf O O Tm O Al Al O O O O Tm Al O O O Tm Tm O Al O", "tags": "10101111000111100010000110110000000110011110001110101001110001100001000111221222111212212211122122212112111212222121112212112121112222112121112211111111111111111111", "positions_angstrom": [[0.275, 3.135, 12.061], [3.743, 7.962, 6.245], [0.575, 9.146, 15.407], [6.683, 7.696, 8.14], [4.116, 9.269, 13.602], [1.26, 7.877, 9.518], [7.792, 2.671, 12.296], [2.766, 5.697, 9.353], [7.82, 4.75, 7.298], [2.595, 2.684, 7.574], [5.491, 1.182, 6.411], [-0.015, 8.064, 17.527], [3.85, 5.087, 12.676], [5.476, 8.427, 13.851], [6.523, 9.867, 10.296], [7.615, 5.301, 8.816], [2.109, 6.927, 8.554], [10.08, 1.79, 8.41], [6.097, 6.706, 10.565], [6.416, 6.373, 9.024], [4.412, 10.348, 8.373], [3.906, 3.559, 7.893], [4.159, 0.345, 6.837], [9.186, 3.515, 11.989], [9.158, 10.087, 9.839], [9.396, 4.462, 7.134], [6.464, 3.572, 12.399], [4.492, 0.909, 10.72], [6.806, 7.455, 6.528], [1.114, 6.364, 7.422], [6.284, 1.548, 8.907], [2.072, 2.208, 9.01], [2.573, 7.153, 5.392], [4.028, 4.717, 9.014], [5.128, 5.672, 8.361], [0.585, 1.852, 11.042], [10.332, 8.814, 9.528], [6.64, 1.864, 7.342], [7.368, 5.939, 6.272], [3.192, 2.56, 12.585], [1.228, 9.027, 13.926], [7.802, 6.202, 16.179], [8.459, 1.994, 15.221], [9.496, 8.738, 6.6], [3.752, 9.564, 5.944], [1.523, 3.654, 6.901], [7.977, 10.355, 10.874], [0.722, 1.348, 9.458], [4.027, 3.95, 10.453], [0.493, 5.216, 5.205], [8.446, 9.554, 12.273], [6.892, 3.44, 7.065], [4.544, 9.928, 16.203], [9.544, 8.254, 8.161], [1.056, 6.641, 5.83], [8.499, 7.219, 13.275], [9.656, 7.818, 10.746], [1.027, 10.261, 9.632], [3.296, 7.754, 7.809], [2.926, 1.389, 6.683], [8.011, 1.134, 6.944], [9.644, 0.83, 15.19], [3.051, 3.935, 11.774], [10.473, 7.84, 5.647], [5.292, 7.533, 5.912], [9.605, 1.288, 6.916], [10.063, 10.273, 6.535], [5.415, 0.365, 9.575], [0.107, 3.94, 6.197], [7.954, 8.522, 6.058], [10.096, 2.412, 5.808], [9.345, 8.175, 12.251], [2.932, 2.646, 19.559], [8.37, 9.706, 18.345], [1.603, 4.387, 21.68], [8.323, 0.886, 23.062], [6.801, 2.68, 18.035], [4.321, 7.892, 21.487], [3.076, 0.888, 23.072], [5.737, 2.638, 21.962], [7.958, 6.944, 19.186], [9.469, 9.666, 16.583], [1.6, 2.07, 17.972], [9.574, 4.39, 21.476], [7.888, 1.78, 19.252], [9.572, 0.889, 21.48], [4.372, 2.641, 23.438], [2.682, 8.212, 18.252], [4.322, 0.892, 21.484], [0.49, 6.138, 21.962], [5.335, 1.212, 17.716], [1.999, 1.173, 15.78], [7.416, 1.494, 16.403], [9.571, 7.889, 21.477], [1.602, 7.89, 21.682], [4.108, 0.364, 13.703], [9.62, 2.641, 23.436], [7.18, 9.639, 23.486], [7.179, 6.134, 23.491], [6.185, 9.732, 17.293], [5.737, 9.638, 21.964], [2.955, 5.923, 19.277], [7.901, 4.361, 17.935], [1.929, 2.638, 23.497], [9.623, 7.926, 19.384], [9.567, 0.801, 19.393], [0.112, 5.204, 17.108], [1.93, 9.639, 23.496], [0.126, 9.636, 19.94], [3.074, 7.888, 23.074], [6.852, 0.888, 21.67], [4.322, 4.396, 21.486], [1.602, 0.888, 21.684], [4.727, 3.683, 15.024], [0.489, 2.638, 21.966], [5.509, 2.74, 19.782], [6.751, 6.07, 18.042], [5.469, 6.044, 19.786], [9.621, 9.634, 23.436], [8.326, 7.884, 23.063], [7.112, 7.342, 14.577], [7.178, 2.636, 23.485], [4.237, 1.041, 19.41], [4.23, 7.698, 19.323], [0.488, 9.637, 21.965], [1.446, 6.421, 17.859], [6.852, 4.388, 21.672], [5.22, 4.499, 17.662], [0.043, 0.636, 17.587], [5.151, 9.638, 19.56], [6.848, 7.886, 21.678], [3.074, 4.388, 23.073], [9.621, 6.135, 23.433], [8.325, 4.385, 23.061], [5.598, 7.794, 17.714], [2.956, 3.263, 17.071], [4.372, 6.139, 23.448], [0.356, 2.335, 19.576], [1.929, 6.139, 23.493], [4.051, 4.308, 19.422], [0.416, 6.467, 19.714], [7.554, 9.055, 15.901], [4.374, 9.641, 23.442], [5.735, 6.136, 21.969], [2.931, 5.987, 16.522], [7.785, 1.968, 13.789], [4.818, 6.978, 12.071], [2.774, 8.666, 14.47], [5.328, 4.334, 13.458], [9.015, 4.848, 16.596], [0.518, 2.674, 13.583], [5.981, 5.937, 13.818], [7.814, 1.424, 11.28], [0.342, 8.126, 12.985], [2.442, 9.521, 16.641], [0.758, 1.27, 14.488], [3.643, 8.86, 12.104], [2.699, 0.452, 18.297], [9.01, 3.432, 15.626], [2.785, 0.653, 11.681], [4.099, 1.597, 15.399], [1.426, 4.24, 11.644], [3.881, 4.564, 16.34], [1.279, 10.529, 13.334]]}, "notes_on_the_results": {"known_limit": "Where our DFT code holds a lanthanide's 4f shell in the core, it uses pslibrary's PAW files with an added f projector. That projector was set by agreement with VASP, so a repeat in VASP isn't wholly independent. "}, "run_times": ["melt and quench of 2 cells with the learned potential PET-MAD, 64 runs (164 atoms): 3,037 to 5,929 s each on 4 vCPUs (AMD EPYC, Intel Xeon).", "r²SCAN relaxation in our DFT code, 127 runs (164 atoms): 94 to 840 s each on 16 vCPUs (AMD EPYC, Intel Xeon).", "HSE06 single point in our DFT code, 4 runs (164 atoms): 530 to 1,198 s each on 16 vCPUs (AMD EPYC, Intel Xeon)."]}